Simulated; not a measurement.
{"formula": "ScInGa2", "space_group": "P4/mmm", "property": "plasma frequency and Fermi velocity", "method": {"name": "r²SCAN", "program": "The DFT code and BoltzTraP2 26.3.1", "known_error": "In our tests on 28 metals, its plasma frequencies missed the measured ones by 13% in the median and were mostly too high, most of all in the magnets Fe and FeSn, at 1.7 and 2.6 times the measured."}, "notes": ["BoltzTraP2 interpolated the bands from 1568 irreducible k-points. The sums over the Fermi surface are at 300 K, without spin–orbit coupling. The plasma frequency is Drude's, unscreened. All electrons are taken to have one mean free path λ, which isn't calculated. Correlations that make electrons heavier are left out."], "structure": {"cell": {"a": 4.282, "c": 4.122}, "sites": [["Sc", "1a", 0, 0, 0], ["In", "1c", 0.5, 0.5, 0], ["Ga", "2e", 0, 0.5, 0.5]], "relaxed_in": "r²SCAN", "starting_structure": "a calculated one from the Alexandria database"}, "values": {"plasma_frequency_eV": 6.31, "rms_fermi_velocity_1e5_m_per_s": 8.67, "resistivity_times_mean_free_path_1e-16_ohm_m2": 11.7, "lowest_plasma_frequency_eV": 5.96, "highest_plasma_frequency_eV": 6.96, "resistivity_times_mean_free_path_along_best_axis_1e-16_ohm_m2": 9.76, "resistivity_times_mean_free_path_along_worst_axis_1e-16_ohm_m2": 13.0}, "ground_state": {"method": "r²SCAN", "program": "dft", "energy_above_hull_meV_per_atom": 38, "magnetic_order": "none"}, "notes_on_the_results": {"notes": ["The plasma frequency is 5.96 eV in the ab plane and 6.96 along c, with a root mean square of 6.31. On their own k-mesh, these sums have 0.38 states per eV and atom at the Fermi level.", "The resistivity times λ is 13.0 × 10⁻¹⁶ Ω m² in the ab plane and 9.76 along c, with a harmonic mean of 11.7."]}, "run_times": {"this_property": ["r²SCAN single point with band energies, 6 runs (4 atoms, 588 k-points): from 7 s (bands at 105 k-points) to 14 s (bands at 320 k-points) on 4 vCPUs (AMD EPYC), summing to 57 s.", "r²SCAN single point with band energies (4 atoms, 588 k-points, bands at 1,568 k-points): 11 s on 16 vCPUs (AMD EPYC).", "BoltzTraP2, band interpolation and Boltzmann transport, 4 runs (4 atoms, 3 bands): from 6 s (105 irreducible k-points) to 19 s (1,568 irreducible k-points) on 4 vCPUs (AMD EPYC), summing to 40 s.", "Together these used 9.4 vCPU-minutes."]}}